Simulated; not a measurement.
{"material": "amorphous SiO₂/largely crystalline HfO₂ with an oxide layer of 75% Ba and 25% Rb", "family": "dipole layers between amorphous silica and largely crystalline hafnia", "design": {"dopant": "Ba", "codopant": "Rb", "share": 25}, "added_cations_1e14_per_cm2": {"Ba": 5.44, "Rb": 1.81}, "method": "Learned potentials made this structure. NEP89 quenched the two films, and PET-MAD relaxed them, and then, with every mass set to 25 u, melted the middle of the stack at 5000 K, held it at 3200 K for 4.5 ps, cooled it to 1400 K in 9 ps and then to 100 K, and relaxed it. r²SCAN at 500 eV (PAW, Γ point, dipole correction) then relaxed it for up to 12 steps, towards 0.12 eV/Å. Atoms tagged 0 stayed where the potentials put them, and those tagged 2 moved as one body. The undoped stacks' and crystalline oxides' values were calculated beforehand in the DFT code, with the same PAW files. A threshold shift is the vacuum step of a blank, which is the same stack with a layer of HfO₂, less this stack's.", "check_against_measurements": "This method missed its check: for six elements, differences between mean shifts were 0.32 V off, where 0.25 was allowed and predicting no change gives 0.44. That supports a large change's direction, and not its size. The other quantities are unchecked. No measured shift was compared for Ba. No measured shift was compared for Rb.", "limits": "There is no silicon channel, gate metal or fixed charge, and the layer was put at the interface by hand. The potentials have no explicit long-range electrostatics. PET-MAD's energies favour large dipoles more than r²SCAN's do, so it probably exaggerates differences between layers. The slab's free faces can set its gap. The melt's height is fixed by an assumed volume for each oxide, which the added thickness mostly repeats.", "note": "This is one small glass. Its step scatters from glass to glass by 0.6 to 1.2 V, depending on the layer, so only the mean of many is a prediction. A state's shares are as the DFT code divides it among the atoms, and another division would give other shares.", "zero_of_the_shifts": "The blank only adds HfO₂ to HfO₂, which should shift nothing, yet its vacuum step lies 0.26 ± 0.05 V from that of the stack with no layer, for an unknown cause. So the zero of these shifts is unsure by about that much, and those from the blank were mostly more negative than the measured ones.", "threshold_shift_of_all_cells_V": {"mean": -1.419, "standard_error": 0.091, "cells": 123, "mean_from_the_stack_with_no_layer": -1.155}, "r2SCAN": {"vacuum_step_hafnia_less_silica_eV": -0.3, "slab_gap_eV": 3.96, "highest_filled_state_shares": {"O": 0.93, "Si": 0.0, "Hf": 0.04, "Ba": 0.01, "Rb": 0.02}, "lowest_empty_state_shares": {"O": 0.57, "Si": 0.1, "Hf": 0.02, "Ba": 0.22, "Rb": 0.09}, "threshold_shift_V": -1.561, "largest_force_left_eV_per_angstrom": 0.049, "dopants": {"Ba": {"effective_coordination_number": 4.95, "oxygen_bond_angstrom": 2.645, "share_of_its_oxygens_on_Si": 0.46, "share_of_its_oxygens_on_Hf": 0.54}, "Rb": {"effective_coordination_number": 5.36, "oxygen_bond_angstrom": 2.957, "share_of_its_oxygens_on_Si": 0.58, "share_of_its_oxygens_on_Hf": 0.5}}, "Si_O_Si_bridges": 46, "oxygens_on_one_Si": 5, "O_O_bonds": 0}, "structure_from_the_learned_potentials": {"cell_angstrom": [10.5, 10.5, 30.0], "elements": "O O O O Si O Si O O O O O Si O O Si Si Si O Si Si O O O Si O Si O O Si O O O Si O O O O O Si Si O O Si O O O O O Si Si O O O O O O Si Si O Si O O O Si Si O O Si O O Si O Hf Hf O O O O O O O O O O O O Hf O O Hf Hf O O O Hf Hf O O Hf O Hf Hf O Hf Hf Hf Hf O O Hf O Hf O O O O O O O O O O Hf O O O O Hf Hf Hf Hf O O O O Hf O Hf O O Hf O O Ba Ba O O Ba O Rb Rb Ba O O Ba Ba O O", "tags": "010011110010000101000110111100010010000011101100100010111111000110101101212112222211122112221222111211121121112222121111211121222112122222212111111111111111111", "positions_angstrom": [[7.958, 3.794, 7.783], [6.181, 8.612, 10.174], [5.118, 6.359, 5.483], [9.864, 5.05, 6.232], [2.914, 9.599, 9.747], [0.811, 2.798, 9.936], [3.371, 4.577, 11.06], [3.657, 7.174, 13.186], [9.252, 0.925, 7.934], [0.346, 1.408, 5.801], [4.952, 4.492, 11.588], [6.62, 9.999, 7.797], [1.799, 3.466, 8.745], [5.679, 4.941, 7.572], [5.818, 0.955, 5.624], [10.035, 7.972, 12.231], [1.825, 1.175, 6.479], [7.277, 7.834, 11.037], [1.164, 7.209, 6.69], [4.845, 2.131, 6.174], [5.746, 4.946, 5.939], [6.584, 3.724, 9.825], [6.49, 2.287, 11.935], [1.703, 10.051, 6.484], [0.908, 1.258, 10.544], [6.593, 6.987, 12.232], [7.606, 6.038, 13.146], [7.728, 0.607, 10.212], [5.318, 7.782, 7.812], [0.31, 5.913, 7.264], [3.46, 8.271, 6.138], [2.584, 3.844, 12.225], [8.858, 8.914, 8.963], [5.643, 9.071, 8.746], [2.878, 8.718, 11.112], [2.117, 8.838, 8.563], [7.311, 4.863, 5.474], [4.976, 3.59, 5.422], [1.847, 2.175, 7.767], [2.095, 8.552, 6.964], [9.319, 7.47, 9.488], [10.42, 9.418, 12.981], [8.482, 8.678, 11.709], [9.296, 1.217, 6.305], [9.164, 6.657, 13.041], [3.153, 3.871, 9.567], [4.357, 10.012, 9.064], [9.771, 6.56, 8.289], [7.988, 6.731, 10.068], [6.4, 3.652, 8.256], [5.002, 7.804, 6.212], [8.697, 2.614, 5.729], [10.432, 7.554, 10.646], [8.28, 0.032, 5.755], [10.298, 0.219, 10.084], [8.674, 1.008, 12.664], [2.822, 6.106, 10.909], [8.921, 0.029, 9.257], [7.284, 0.814, 11.81], [1.078, 7.239, 12.689], [6.719, 10.214, 6.159], [3.318, 1.574, 5.901], [5.481, 2.404, 7.685], [0.724, 1.371, 12.156], [10.155, 0.523, 13.157], [8.514, 4.124, 6.286], [2.332, 0.576, 10.166], [6.064, 8.851, 5.535], [6.419, 3.803, 11.403], [7.011, 6.0, 14.602], [1.253, 4.799, 7.996], [2.598, 7.329, 12.019], [6.22, 2.466, 22.754], [4.208, 5.927, 20.251], [7.685, 2.463, 24.146], [9.906, 9.47, 18.796], [10.278, 4.2, 20.924], [0.967, 5.966, 22.757], [0.967, 9.47, 22.754], [0.97, 2.469, 22.763], [8.943, 9.479, 22.556], [3.731, 7.72, 24.513], [9.757, 0.725, 20.833], [2.74, 7.377, 19.644], [7.794, 4.536, 20.199], [6.537, 4.211, 24.576], [3.694, 9.48, 22.557], [3.703, 9.297, 20.41], [4.961, 4.16, 20.938], [3.729, 4.218, 24.523], [5.107, 7.714, 23.047], [7.69, 5.963, 24.145], [0.937, 3.915, 17.147], [1.292, 7.718, 24.566], [8.945, 2.467, 22.564], [5.101, 0.716, 23.046], [3.695, 2.638, 20.306], [1.534, 8.013, 17.282], [7.234, 2.092, 19.255], [10.351, 0.719, 23.048], [4.595, 0.72, 20.844], [3.382, 7.116, 17.325], [0.867, 8.002, 19.141], [6.542, 7.714, 24.572], [0.903, 4.045, 19.095], [8.728, 9.325, 20.467], [7.69, 9.467, 24.143], [0.524, 0.798, 19.065], [7.046, 9.939, 19.84], [6.264, 0.254, 16.994], [2.439, 5.966, 24.143], [6.217, 9.465, 22.757], [2.438, 2.467, 24.151], [8.977, 4.218, 24.52], [1.834, 9.82, 19.77], [1.285, 0.716, 24.575], [0.194, 3.936, 14.515], [2.889, 2.337, 15.092], [10.285, 7.786, 20.965], [1.773, 2.201, 19.881], [8.976, 0.715, 24.521], [2.81, 5.789, 16.091], [2.746, 4.562, 19.725], [9.057, 5.97, 20.453], [6.534, 0.716, 24.572], [4.881, 6.237, 18.429], [3.727, 0.719, 24.519], [1.289, 4.22, 24.578], [10.354, 7.719, 23.044], [8.618, 2.739, 20.422], [5.88, 0.744, 18.835], [10.353, 4.215, 23.052], [7.986, 7.487, 19.842], [8.944, 5.969, 22.56], [8.981, 7.72, 24.513], [3.697, 5.964, 22.56], [2.438, 9.47, 24.141], [3.694, 2.471, 22.565], [5.102, 4.212, 23.051], [1.052, 1.076, 17.196], [6.218, 5.962, 22.761], [1.055, 2.525, 15.634], [0.028, 6.022, 18.937], [4.926, 7.728, 20.974], [6.669, 8.126, 17.771], [4.103, 4.666, 14.425], [4.334, 2.065, 18.56], [4.536, 9.508, 18.696], [5.574, 8.528, 14.052], [10.46, 1.038, 14.629], [8.141, 2.177, 16.432], [3.738, 1.259, 12.56], [3.458, 0.237, 16.631], [9.886, 2.565, 18.878], [4.461, 8.26, 16.239], [0.316, 6.121, 15.732], [0.073, 4.363, 12.149], [6.235, 10.32, 12.435], [7.566, 4.617, 12.262]]}, "structure_after_r2SCAN": {"cell_angstrom": [10.5, 10.5, 30.0], "elements": "O O O O Si O Si O O O O O Si O O Si Si Si O Si Si O O O Si O Si O O Si O O O Si O O O O O Si Si O O Si O O O O O Si Si O O O O O O Si Si O Si O O O Si Si O O Si O O Si O Hf Hf O O O O O O O O O O O O Hf O O Hf Hf O O O Hf Hf O O Hf O Hf Hf O Hf Hf Hf Hf O O Hf O Hf O O O O O O O O O O Hf O O O O Hf Hf Hf Hf O O O O Hf O Hf O O Hf O O Ba Ba O O Ba O Rb Rb Ba O O Ba Ba O O", "tags": "010011110010000101000110111100010010000011101100100010111111000110101101212112222211122112221222111211121121112222121111211121222112122222212111111111111111111", "positions_angstrom": [[7.958, 3.794, 7.783], [6.178, 8.628, 10.175], [5.118, 6.359, 5.483], [9.864, 5.05, 6.232], [2.915, 9.603, 9.752], [0.809, 2.793, 9.931], [3.347, 4.578, 11.074], [3.639, 7.173, 13.188], [9.252, 0.925, 7.934], [0.346, 1.408, 5.801], [4.926, 4.483, 11.59], [6.62, 9.999, 7.797], [1.799, 3.466, 8.745], [5.679, 4.941, 7.572], [5.818, 0.955, 5.624], [10.02, 7.982, 12.243], [1.825, 1.175, 6.479], [7.264, 7.852, 11.051], [1.164, 7.209, 6.69], [4.845, 2.131, 6.174], [5.746, 4.946, 5.939], [6.58, 3.737, 9.826], [6.494, 2.293, 11.929], [1.703, 10.051, 6.484], [0.912, 1.258, 10.552], [6.566, 7.027, 12.248], [7.572, 6.072, 13.159], [7.731, 0.609, 10.214], [5.318, 7.782, 7.812], [0.31, 5.913, 7.264], [3.46, 8.271, 6.138], [2.554, 3.85, 12.237], [8.858, 8.914, 8.963], [5.643, 9.071, 8.746], [2.872, 8.72, 11.112], [2.117, 8.838, 8.563], [7.311, 4.863, 5.474], [4.976, 3.59, 5.422], [1.847, 2.175, 7.767], [2.095, 8.552, 6.964], [9.301, 7.464, 9.494], [10.388, 9.431, 13.008], [8.479, 8.687, 11.704], [9.296, 1.217, 6.305], [9.136, 6.675, 13.05], [3.145, 3.874, 9.573], [4.357, 10.012, 9.064], [9.771, 6.56, 8.289], [7.96, 6.744, 10.068], [6.4, 3.652, 8.256], [5.002, 7.804, 6.212], [8.697, 2.614, 5.729], [10.408, 7.538, 10.656], [8.28, 0.032, 5.755], [10.312, 0.215, 10.074], [8.667, 1.021, 12.653], [2.804, 6.109, 10.911], [8.926, 0.027, 9.264], [7.275, 0.815, 11.815], [1.067, 7.265, 12.685], [6.719, 10.214, 6.159], [3.318, 1.574, 5.901], [5.481, 2.404, 7.685], [0.717, 1.366, 12.16], [10.14, 0.542, 13.169], [8.514, 4.124, 6.286], [2.341, 0.582, 10.174], [6.064, 8.851, 5.535], [6.395, 3.811, 11.411], [6.979, 6.059, 14.617], [1.253, 4.799, 7.996], [2.583, 7.333, 12.018], [5.964, 2.606, 22.876], [3.944, 6.065, 20.378], [7.429, 2.604, 24.269], [9.677, 9.6, 18.9], [10.062, 4.336, 21.031], [0.711, 6.107, 22.88], [0.712, 9.611, 22.876], [0.714, 2.61, 22.886], [8.687, 9.62, 22.679], [3.475, 7.86, 24.635], [9.538, 0.859, 20.947], [2.491, 7.506, 19.775], [7.585, 4.663, 20.316], [6.282, 4.352, 24.698], [3.438, 9.621, 22.68], [3.466, 9.435, 20.533], [4.705, 4.302, 21.057], [3.474, 4.358, 24.646], [4.851, 7.855, 23.17], [7.434, 6.103, 24.268], [0.708, 4.009, 17.229], [1.037, 7.859, 24.688], [8.69, 2.607, 22.687], [4.845, 0.857, 23.168], [3.451, 2.779, 20.428], [1.323, 8.101, 17.376], [7.023, 2.217, 19.383], [10.096, 0.86, 23.171], [4.362, 0.856, 20.963], [3.172, 7.216, 17.403], [0.643, 8.125, 19.241], [6.287, 7.854, 24.694], [0.667, 4.165, 19.192], [8.508, 9.469, 20.59], [7.434, 9.608, 24.265], [0.303, 0.924, 19.173], [6.825, 10.065, 19.944], [6.038, 0.41, 17.123], [2.184, 6.107, 24.265], [5.961, 9.606, 22.88], [2.182, 2.608, 24.274], [8.721, 4.358, 24.642], [1.612, 9.949, 19.846], [1.03, 0.856, 24.698], [0.131, 4.017, 14.545], [2.76, 2.436, 15.209], [10.069, 7.923, 21.073], [1.534, 2.336, 19.984], [8.721, 0.856, 24.644], [2.628, 5.888, 16.158], [2.506, 4.691, 19.809], [8.837, 6.1, 20.571], [6.278, 0.857, 24.694], [4.639, 6.379, 18.557], [3.472, 0.86, 24.642], [1.033, 4.36, 24.7], [10.099, 7.859, 23.166], [8.404, 2.869, 20.545], [5.655, 0.899, 18.963], [10.098, 4.356, 23.174], [7.769, 7.625, 19.984], [8.688, 6.109, 22.682], [8.726, 7.86, 24.636], [3.441, 6.104, 22.682], [2.183, 9.611, 24.264], [3.439, 2.612, 22.688], [4.846, 4.353, 23.174], [0.822, 1.189, 17.292], [5.962, 6.102, 22.883], [0.919, 2.611, 15.718], [-0.208, 6.145, 19.022], [4.678, 7.866, 21.09], [6.424, 8.271, 17.963], [3.943, 4.732, 14.509], [4.095, 2.196, 18.686], [4.314, 9.636, 18.82], [5.514, 8.538, 14.126], [10.425, 1.088, 14.633], [8.092, 2.13, 16.602], [3.708, 1.3, 12.677], [3.26, 0.3, 16.746], [9.653, 2.686, 18.982], [4.262, 8.339, 16.292], [0.109, 6.168, 15.873], [0.034, 4.375, 12.182], [6.23, 10.315, 12.448], [7.518, 4.647, 12.282]]}, "run_times": ["melt and quench of 2 cells with the learned potential PET-MAD, 64 runs (159 atoms): 1,761 to 6,635 s each on 4 vCPUs (AMD EPYC, Intel Xeon).", "r²SCAN relaxation, 123 runs (159 atoms): 126 to 4,817 s each on 16 vCPUs (AMD EPYC, Intel Xeon).", "HSE06 single point, 4 runs (159 atoms): 655 to 1,001 s each on 16 vCPUs (Intel Xeon)."]}